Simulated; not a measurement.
{"material": "amorphous Si₇₃B₂₇ oxynitride with 73% N", "nominal_atomic_percent": {"B": 11.41, "N": 42.15, "O": 15.59, "Si": 30.85}, "how_its_cells_were_made": "The learned potential PET-MAD-S 1.6 cooled 6 melts of about 98 atoms (starting temperature 3800 to 4500 K) at 110 to 120 K/ps, with its pressure corrected to DFT's, to 45% of their starting temperature, and then to 300 K in a few ps. VASP, in r²SCAN+rVV10 without spin, then relaxed each glass's atoms and volume at 0 K. Springs kept the hot anions from pairing. So fast a quench leaves more disorder than a real glass has, and the composition may really crystallise or unmix.", "cell": "Number 5 of 6. One cell's values scatter about the glass's.", "atoms_in_the_cell": {"B": 11, "N": 41, "O": 15, "Si": 30}, "structure": {"method": "A learned potential's quench, last relaxed in r²SCAN+rVV10 by our DFT code.", "cubic_cell_side_angstrom": 10.431, "positions_angstrom": {"B": [[4.61, 2.74, 3.98], [8.45, 1.62, 4.81], [9.85, 5.76, 5.14], [1.79, 9.66, 9.15], [0.71, 4.77, 10.08], [5.42, 4.21, 8.0], [6.08, 9.36, 1.37], [10.07, 8.46, 2.03], [8.88, 7.51, 6.71], [6.41, 7.12, 2.73], [7.56, 6.77, 4.84]], "N": [[2.43, 0.26, 1.07], [9.62, 0.7, 4.64], [0.27, 5.87, 9.28], [7.96, 1.66, 3.44], [6.74, 0.94, 8.71], [7.54, 6.46, 3.43], [2.58, 2.86, 1.78], [9.84, 7.88, 7.71], [2.5, 5.7, 2.66], [1.53, 0.49, 3.33], [1.03, 8.29, 2.4], [10.22, 1.87, 1.84], [2.54, 7.52, 4.58], [3.18, 9.99, 9.16], [9.96, 3.94, 10.38], [8.77, 6.63, 5.63], [4.39, 4.57, 1.47], [8.34, 4.57, 8.1], [5.58, 8.9, 7.88], [4.35, 4.15, 4.26], [5.29, 2.34, 2.76], [7.9, 8.91, 9.67], [6.62, 7.98, 1.57], [7.82, 6.06, 10.06], [8.05, 2.39, 6.09], [10.12, 4.6, 5.9], [10.38, 6.16, 3.81], [7.49, 2.32, 0.85], [2.6, 3.37, 6.47], [6.05, 3.68, 9.18], [4.15, 1.7, 4.86], [5.34, 9.67, 0.16], [1.52, 0.75, 6.29], [4.9, 9.15, 5.08], [9.31, 7.32, 1.47], [9.11, 0.27, 7.59], [5.04, 6.88, 3.26], [4.16, 0.6, 6.98], [4.73, 1.81, 0.16], [0.04, 2.67, 7.37], [6.72, 0.09, 5.95]], "O": [[5.69, 5.62, 8.02], [1.44, 8.33, 9.28], [6.46, 10.37, 2.2], [2.01, 4.74, 10.42], [6.49, 7.32, 5.47], [3.08, 8.42, 7.06], [1.49, 6.52, 7.05], [0.83, 0.19, 8.9], [7.86, 8.47, 6.98], [9.42, 9.69, 2.17], [3.81, 5.9, 6.24], [8.88, 4.45, 2.22], [3.64, 9.08, 2.72], [0.95, 2.69, 4.59], [5.04, 3.61, 6.87]], "Si": [[3.06, 1.66, 6.27], [0.27, 0.97, 7.56], [6.28, 8.77, 6.24], [8.84, 9.15, 8.25], [6.34, 2.16, 9.89], [1.53, 1.55, 1.91], [2.15, 9.62, 2.4], [6.73, 1.58, 2.3], [9.13, 3.12, 1.23], [4.32, 2.84, 1.47], [3.89, 0.26, 0.09], [2.65, 4.55, 1.44], [7.91, 7.6, 0.46], [6.92, 5.14, 8.95], [1.47, 6.87, 3.36], [4.1, 8.15, 3.97], [0.94, 3.42, 6.06], [5.06, 0.38, 5.51], [9.39, 0.73, 2.91], [4.0, 9.54, 7.76], [3.92, 4.33, 5.91], [2.74, 7.11, 6.22], [7.58, 1.02, 7.12], [0.83, 1.05, 4.76], [9.2, 5.17, 9.44], [9.06, 6.03, 2.66], [0.78, 7.17, 8.36], [9.06, 3.59, 6.9], [6.35, 9.68, 9.22], [4.24, 5.39, 3.01]]}}, "density": {"method": "The volume that VASP's r²SCAN+rVV10 gave after the learned potential's quench.", "known_error": "It was 4% from the measured density (root mean square) in 45 oxide glasses and dense films.", "g_per_cm3": 2.6}, "thermal_conductivity": {"method": "Calculated by the harmonic theory of Allen and Feldman, in r²SCAN+rVV10 without spin, by our plane-wave PAW DFT code. That relaxed the cell's atoms again at its volume, to 0.003 eV/Å, and found its force constants by perturbation theory, at 500 eV and Γ. They were interpolated to 4×4×4 wavevectors, with the long-ranged forces of the Born charges. A mode's diffusivity sums its couplings to the others by the heat flux, and we gave that sum's delta function a Gaussian's standard deviation of 2.1 meV, which is four spacings of the lower half of the modes. The modes have Bose–Einstein statistics, and the structure is frozen at every temperature. Anharmonicity, the long free paths of sound waves, any electrons' heat and a film's interfaces are left out.", "known_error": "It usually reads low, and it failed its check on films. For about 55 bulk oxide glasses at room temperature, it gave a median 0.8 of the measured value, and 0.65 to 1.1 for eight in ten. About a quarter of those were measured as diffusivities, which we multiplied by our own heat capacities. For 19 oxide and nitride films the median was 0.8 too, but that range was 0.5 to 1.6, and it predicted the changes between one laboratory's films no better than assuming none. In–Zn and In–Ga–Zn oxides read 0.45 to 0.75, and no oxide of Hf or Zr could be checked. Other temperatures are nearly unchecked, and the cold values can be much lower still, as Si₃N₄'s was at 100 K.", "at_300_k_w_per_m_k": 1.13, "along_x_y_and_z_at_300_k_w_per_m_k": [1.25, 1.19, 0.96], "by_temperature_w_per_m_k": {"100 K": 0.41, "150 K": 0.662, "200 K": 0.861, "250 K": 1.02, "300 K": 1.13, "400 K": 1.3, "500 K": 1.4, "600 K": 1.47}}, "dielectric_response": {"method": "Perturbation theory in r²SCAN+rVV10 by our DFT code, on a shifted 2×2×2 mesh, with the ions' part from the harmonic modes at Γ. One soft mode can dominate that part in a cell.", "known_error": "These weren't themselves checked against measurements. In 356 oxide cells both constants were a median 2% above those of a method in VASP, whose static constant erred by about 25% against measured oxides. That one was 1.6 to 1.8 times too high for five of nine films with much La or Zr, and only 0.4 to 0.6 of the four highest measured constants, those of Nb₂O₅, SrTa₂O₆, LaLuO₃ and a bismuth borate.", "electronic_dielectric_constant": 3.33, "static_dielectric_constant": 5.99, "mean_born_charges_e": {"B": 2.2, "N": -2.24, "O": -1.86, "Si": 3.19}}, "run_times": ["r²SCAN+rVV10 relaxation, perturbation theory with a field and Allen–Feldman sums in our DFT code (97 atoms): 337 s on 16 vCPUs (AMD EPYC)."]}